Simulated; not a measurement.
{"formula": "Mg2Nb2MoO8", "space_group": "C2/c", "property": "refractive index and optical absorption", "method": {"name": "r²SCAN+U by independent particles, moved to HSE06's gap, without excitons, local fields, phonons or spin–orbit coupling", "program": "our DFT code", "known_error": "We have no test on magnets, and in our tests on 54 other crystals with direct gaps over 1.2 eV, it missed the refractive index measured below the gap by 3% on average."}, "notes": ["In a magnet one shift for all transitions is crude, and those within an ion's own shell, which colour many such crystals, are missing. Its magnetic order, with its orbitals, has less symmetry than the given structure, and so adds to any difference between polarisations. Domains, or warmth, would average that part out.", "The onsets share the error of HSE06's gap. In our one test on a magnet of a 4d or 5d metal HSE06's gap was about 2 eV wider than the measured one, and in 44 magnetic insulators of 3d metals it missed by 0.7 eV on average.", "Coordinates of k are in the reciprocal axes of the conventional cell.", "The remaining notes are on the crystal's structure and ground state.", "In r²SCAN+U, our DFT code puts Mo₂O₃, of which our lists have no measured sample, 0.2 eV per Mo below a mixture of Mo and MoO₂, with the metal at its fitted energy. VASP, whose U acts on other orbitals, puts it 0.1 eV above. So the energy of a reaction in which trivalent Mo changes its valence is unsure by a few tenths of an eV per Mo, which can bear on the energy above the hull.", "The gap in r²SCAN+U may be too narrow, but a U on Mo or W can also open a gap in a crystal that is really a metal.", "r²SCAN+U can choose the wrong magnetic order, or give one to a crystal that really has none."], "caution": "Some of these results are doubtful; see the notes after them.", "structure": {"cell": {"a": 19.217, "b": 5.931, "c": 5.207, "beta": 91.16}, "sites": [["Mg", "8f", 0.2271, 0.1389, 0.2413], ["Nb", "8f", 0.1194, 0.3559, 0.7468], ["Mo", "4e", 0, 0.1373, 0.25], ["O", "8f", 0.0601, 0.1298, 0.5972], ["O", "8f", 0.0693, 0.3748, 0.0856], ["O", "8f", 0.187, 0.3975, 0.4412], ["O", "8f", 0.1922, 0.1497, 0.8779]], "relaxed_in": "r²SCAN+U (U = 2.7 eV on Mo)", "starting_structure": "a calculated one from the Alexandria database"}, "values": {"refractive_index_at_long_wavelengths": 2.51, "electronic_permittivity": 6.32, "refractive_index_at_589_nm": 2.16, "refractive_index_at_589_nm_by_polarisation": {"at 23° from c": 2.06, "along b": 2.39, "at 22° from a": 2.14}, "birefringence_at_long_wavelengths": 0.33, "birefringence_at_589_nm": 0.328, "abbe_number": null, "onset_of_direct_absorption_at_1_per_μm_eV": 1.43, "onset_above_band_gap_eV": 0.07, "onset_of_direct_absorption_at_10_per_μm_eV": 1.59, "direct_absorption_at_589_nm_per_μm": 26, "efficiency_of_an_ideal_solar_cell_0.5_μm_thick_by_direct_absorption_percent": 29.4}, "ground_state": {"method": "r²SCAN+U", "program": "our DFT code", "energy_above_hull_meV_per_atom": 86, "magnetic_order": "ferrimagnetic"}, "notes_on_the_results": {"notes": ["Every transition is moved up by 0.64 eV, which makes the least direct gap 1.41 eV, as in HSE06. The band gap in HSE06 is 1.36 eV, and without a phonon or the flip of a spin nothing is absorbed between the two.", "The transition across r²SCAN+U's least direct gap, at the zone-boundary point k = (1, 0, 0), is weak: its Kane energy 2|p|²/m is 0.18 eV, as a mean over polarisations. No transition at that point up to 3.0 eV higher has a mean Kane energy of 1 eV.", "Some polarisation reaches 1 per μm at 1.41 eV, and at 1.51 eV all of them do, a spread of 0.09 eV. The first polarisation lies at 38° from c and the last at 32° from a, 85° apart.", "Up to 8 eV, the mean ε₂, smoothed by 0.1 eV, has peaks of 6.6 at 1.8 eV, 2.3 at 4.2 eV and 5.1 at 6.3 eV.", "Light of 589 nm lies above the direct gap, so the index there is the real part of a complex one, which we haven't tested and which can change fast with the wavelength. The mean index doesn't rise from 656 nm to 486, where it is 2.43 and 1.53, so it has no Abbe number.", "Sunlight (AM1.5G) offers 34.4 mA/cm² above the band gap of 1.36 eV, of which a film 500 nm thick on a mirror, with no reflection at its front, absorbs 30.2 by direct transitions. With only the radiative loss of a perfect absorber with that gap, a film's efficiency would be 29.4%.", "HSE06 can hold up moments and open a false gap in a compound of a 4d or 5d metal that is really a metal, as many ruthenates and molybdates are.", "The remaining notes are on the crystal's structure and ground state.", "The lowest calculated mixture of competing phases rests on the fitted energy of Mo, with which that metal's compounds are usually off by 0.1 eV for each of its atoms, and seldom by over 0.3. Alloys and other metal-rich compounds of Mo are left out in r²SCAN+U, and one of them might lower the mixture.", "In its magnetic order, a distortion shifts atoms by up to 0.09 Å, which is averaged out in the structure that is given.", "A U works against bonds between atoms of Mo or W, and favours moments in their place. In this crystal, atoms of Mo or W have moments, and their polyhedra share edges or faces. Not all such neighbours really bond. But if these do, their moments, their couplings and the gap may be false, and a form with shorter bonds may be more stable. An oxide may also seem much more stable than it is: of 36 with such moments, the U lowered the energy above the hull in 28, and by over 100 meV per atom in 11."]}, "run_times": {"this_property": ["Our DFT code, HSE06 single point with band energies (26 atoms, 25 k-points, bands at 10 k-points, spin-polarised): 1.8 min on 16 vCPUs (AMD EPYC).", "Our DFT code, r²SCAN+U single point with independent-particle optics (26 atoms, 128 k-points, 32-point k-mesh for the optics, 208 bands, k·p interpolation between the k-points, spin-polarised): 85 s on 16 vCPUs (AMD EPYC).", "Our DFT code, r²SCAN+U single point with independent-particle optics (26 atoms, 128 k-points, 1 k-point for the optics, 63 empty bands, spin-polarised): 89 s on 16 vCPUs (AMD EPYC).", "Together these used 75 vCPU-minutes."]}}